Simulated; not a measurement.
{"formula": "Au7Sb", "space_group": "C2/m", "property": "optical response and colour of a metal", "method": {"name": "r²SCAN", "program": "dft", "known_error": "In our tests on 21 metals, its reflectance near 633 nm missed the measured one by 4 percentage points in the median, but by 19 to 28 in copper, TiN and AuAl₂, and in an earlier test by 38 in VN."}, "notes": ["The spectrum is that of independent particles, without local fields or spin–orbit coupling. The free electrons' damping isn't calculated, but taken as 0.1 eV. The transitions between bands are smeared by 0.1 eV, and their lifetimes, which would smooth peaks and dips, are left out.", "A reflectance is a flat surface's at normal incidence, and the colour is that of its mirror reflection in daylight. They and ε are means over polarisations. The film is free-standing and has that mean ε, and the sunlight is AM1.5G. The sphere is far smaller than the wavelength, and a value for a range is a mean over photon energy.", "r²SCAN puts the filled d bands of Au too high, so any transitions from them begin too low, in a true metal by some tenths of an eV.", "The lowest plasmon is taken as the first energy at which ε₁ rises through zero with an ε₂ under 2, or under 5 if that zero is sharp."], "structure": {"cell": {"a": 9.374, "b": 3.989, "c": 8.602, "beta": 112.79}, "sites": [["Au", "2a", 0, 0, 0], ["Au", "4i", 0.2395, 0, 0.3654], ["Au", "4i", 0.2584, 0, 0.8814], ["Au", "4i", 0.5102, 0, 0.7615], ["Sb", "2c", 0, 0, 0.5]], "relaxed_in": "r²SCAN", "starting_structure": "a calculated one from the Alexandria database"}, "values": {"unscreened_plasma_energy_of_free_electrons_eV": 6.01, "least_unscreened_plasma_energy_over_polarisations_eV": 5.8, "polarisation_of_plasmon_and_onset": "none, as they are those of the mean ε", "lowest_plasmon_eV": null, "interband_onset_eV": null, "reflectance_percent": {"450 nm": 59, "550 nm": 67, "633 nm": 72, "650 nm": 72}, "permittivity_at_633_nm": {"ε1": -15, "ε2": 17}, "interband_ε2": {"0.5 eV": 80, "0.75 eV": 69, "1 eV": 58, "1.25 eV": 35, "1.5 eV": 25, "2 eV": 16, "3 eV": 9.6, "5 eV": 5.5}, "plasmonic_quality_−ε1/ε2_at_633_nm": 0.89, "colour_CIELAB": {"L*": 86, "a*": 1, "b*": 7, "C*": 7}, "sunlight_absorbed_by_an_opaque_piece_percent": 28, "daylight_through_a_10_nm_film_percent": 27, "width_of_hyperbolic_range_eV": 0.0, "absorption_of_a_small_sphere_in_water_um2_per_um3": {"400 to 700 nm": 19, "700 to 1350 nm": 3.1}, "mean_interband_ε2_from_800_to_2500_nm": 52}, "ground_state": {"method": "r²SCAN", "program": "dft", "energy_above_hull_meV_per_atom": 71, "magnetic_order": "none"}, "notes_on_the_results": {"notes": ["The free electrons' plasma energy is 6.01 eV (6.2 along b, 6.0 at 3° from c and 5.8 nearly perpendicular to the bc plane). The mean ε₁ first rises through zero at 10.15 eV, but with an ε₂ of 2.4 that is too damped to count as a plasmon. With such a loss a zero counts only if its width is under a fifth of its energy, and this one's width is more than that energy. The mean ε has no plasmon up to 22 eV.", "The mean ε₂ of the transitions between bands is already over 1 at 0.3 eV, the lowest energy that is looked at, so no onset is given.", "At 633 nm, depending on the polarisation, the reflectance runs from 69 to 73%, a contrast of 4 points.", "The absorption of a small sphere of it in water has no strong, clear peak between 0.5 and 5 eV, but rises to 79 μm² per μm³ by 5 eV. The sphere's plasmon needs ε₁ near −3.5 and a small ε₂.", "From 5.91 eV to 6.35 eV, ε₁ is negative for one polarisation and positive for another. But to count as hyperbolic it has to be larger in size than ε₂ in both, and no such range is 0.05 eV wide. Within that stretch it comes nearest at 6.20 eV, where ε is −0.32 + 4.9i at 10° from c and 0.12 + 5.2i along b."]}, "run_times": {"this_property": ["r²SCAN single point with independent-particle optics (8 atoms, 480 k-points, 240-point k-mesh for the optics, 120 bands, k·p interpolation between the k-points): 2.3 min on 4 vCPUs (AMD EPYC)."]}}